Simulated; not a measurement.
{"formula": "LiPdRhF6", "space_group": "P-31c", "property": "Bader charges", "method": {"name": "r²SCAN, with Bader's analysis of the density", "program": "our DFT code", "known_error": "In our tests on over 100 crystals, our DFT code's and VASP's mean charges of an element differed by 0.01 e in the median, and by about 0.3 e at most, in perchlorates, where our DFT code's match a calculation with all the electrons."}, "notes": ["A Bader charge is not an oxidation state: in a salt it's usually smaller, and in an alloy it also counts how the atoms share the space.", "Our own script averages the atoms' charges, and gives any maximum of the density on a bond between two like atoms of a non-metal or metalloid to those atoms.", "The remaining notes are on the crystal's structure and ground state.", "r²SCAN can choose the wrong magnetic order, or give one to a crystal that really has none."], "caution": "The crystal's structure or ground state is in some doubt; see the notes after the results.", "structure": {"cell": {"a": 5.126, "c": 9.314}, "sites": [["Li", "2c", "1/3", "2/3", 0.25], ["Pd", "2b", 0, 0, 0], ["Rh", "2d", "2/3", "1/3", 0.25], ["F", "12i", 0.0025, 0.3509, 0.6339]], "relaxed_in": "r²SCAN", "starting_structure": "a calculated one from the Alexandria database"}, "values": {"mean_charges_e": {"Li": 0.92, "Pd": 1.36, "Rh": 1.69, "F": -0.66}, "mean_basin_volumes_Å3": {"Li": 2.8, "Pd": 14.8, "Rh": 11.8, "F": 12.7}}, "ground_state": {"method": "r²SCAN", "program": "our DFT code", "energy_above_hull_meV_per_atom": 0, "magnetic_order": "antiferromagnetic"}, "notes_on_the_results": {"notes": ["The remaining notes are on the crystal's structure and ground state.", "Without a U, the gap in r²SCAN of a compound with moments on an open d shell can be several times too narrow."]}, "run_times": {"this_property": ["Our DFT code, r²SCAN single point with Bader charges (18 atoms, 256 k-points, spin-polarised): 27 s on 16 vCPUs (Intel Xeon)."]}}